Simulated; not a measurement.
{"formula": "Sr8MgZn2", "space_group": "C2/m", "property": "Bader charges", "method": {"name": "r²SCAN, with Bader's analysis of the density", "program": "our DFT code", "known_error": "In our tests on over 100 crystals, our DFT code's and VASP's mean charges of an element differed by 0.01 e in the median, and by about 0.3 e at most, in perchlorates, where our DFT code's match a calculation with all the electrons."}, "notes": ["Sites are numbered by element in the order of the structure's list, and are given only where an element's atoms differ by 0.05 e or more.", "A Bader charge is not an oxidation state: in a salt it's usually smaller, and in an alloy it also counts how the atoms share the space.", "Our own script averages the atoms' charges, and gives any maximum of the density on a bond between two like atoms of a non-metal or metalloid to those atoms.", "The remaining notes are on the crystal's structure and ground state.", "r²SCAN can give a metal moments that are too large, or that the real one lacks, and can choose the wrong order."], "caution": "Some of these results are doubtful; see the notes after them.", "structure": {"cell": {"a": 10.31, "b": 15.125, "c": 6.317, "beta": 104.47}, "sites": [["Sr", "4g", 0, 0.2439, 0], ["Sr", "4i", 0.377, 0, 0.2003], ["Sr", "8j", 0.1951, 0.1309, 0.5882], ["Mg", "2a", 0, 0, 0], ["Zn", "4h", 0, 0.3158, 0.5]], "relaxed_in": "r²SCAN", "starting_structure": "a calculated one from the Alexandria database"}, "values": {"mean_charges_e": null}, "ground_state": {"method": "r²SCAN", "program": "our DFT code", "energy_above_hull_meV_per_atom": 63, "magnetic_order": "antiferromagnetic"}, "notes_on_the_results": {"notes": ["A run for this analysis departs from the ground state's: a moment differs by 0.24 μB. So one of the two isn't converged, or they are in different states. For that reason its figures, which follow, don't count as the crystal's values.", "Bader charges, in e, as each element's mean: Sr +0.95, Mg −2.40 and Zn −2.62.", "Where an element's atoms differ, their charges by site are: Sr1 +0.95, Sr2 +1.01 and Sr3 +0.93.", "The atoms' regions have mean volumes, in Å³, of: Sr 32.4, Mg 84.2 and Zn 66.6."]}, "run_times": {"this_property": ["Our DFT code, r²SCAN single point with Bader charges, 2 runs (22 atoms, 100 k-points, spin-polarised): 3.9 to 6.0 min each on 16 vCPUs (AMD EPYC)."]}}